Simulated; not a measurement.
{"formula": "Y6SbP2S3", "space_group": "C2/m", "property": "electric field gradients and quadrupole couplings", "method": {"name": "r²SCAN", "program": "dft", "known_error": "In our tests on 74 crystals, 83 quadrupole couplings of various elements lay typically 10% from the measured ones, and within 25% four times in five, though small ones can be far off."}, "notes": ["The gradients are for atoms at rest. Vzz is the tensor's principal value of largest size. A coupling is the size of eQVzz/h, for the isotope's tabulated quadrupole moment Q (Stone, IAEA, INDC(NDS)-0833, 2021). A site's number counts its element's sites in the structure's order.", "Spin–orbit coupling is left out, which can move the gradients at and beside Sb. In our tests it moved some heavy elements' by next to nothing, and Bi's in Bi₂Se₃ by over half."], "caution": "Some of these results are doubtful; see the notes after them.", "values": {"sites": {"Y1": {"Vzz_1e21_V_per_m2": 0.72, "asymmetry": 0.1}, "Y2": {"Vzz_1e21_V_per_m2": -2.03, "asymmetry": 0.32}, "Y3": {"Vzz_1e21_V_per_m2": 1.99, "asymmetry": 0.24}, "Sb": {"Vzz_1e21_V_per_m2": 1.32, "asymmetry": 0.64, "Vzz_axis": "at 54° to its shortest bond (to Y)", "isotope": "121Sb", "quadrupole_coupling_size_MHz": 17.4, "highest_NQR_line_MHz": 4.88}, "P": {"Vzz_1e21_V_per_m2": 0.72, "asymmetry": 0.23}, "S1": {"Vzz_1e21_V_per_m2": -1.7, "asymmetry": 0.79, "isotope": "33S", "quadrupole_coupling_size_MHz": 2.85, "highest_NQR_line_MHz": 1.57}, "S2": {"Vzz_1e21_V_per_m2": -1.53, "asymmetry": 0.19, "isotope": "33S", "quadrupole_coupling_size_MHz": 2.57, "highest_NQR_line_MHz": 1.29}}}, "structure": {"cell": {"a": 17.557, "b": 4.028, "c": 8.089, "beta": 102.89}, "sites": [["Y", "4i", 0.1699, 0, 0.5784], ["Y", "4i", 0.1734, 0, 0.0986], ["Y", "4i", 0.4959, 0, 0.7306], ["Sb", "2a", 0, 0, 0], ["P", "4i", 0.3322, 0, 0.664], ["S", "2c", 0, 0, 0.5], ["S", "4i", 0.335, 0, 0.1667]], "relaxed_in": "r²SCAN", "starting_structure": "a calculated one from the Alexandria database"}, "ground_state": {"method": "r²SCAN", "program": "dft", "energy_above_hull_meV_per_atom": 46, "magnetic_order": "none"}, "notes_on_the_results": {"notes": ["At Sb, a coarser mesh of k-points changes the gradient by 10%.", "By Löwdin's projections, Sb's p orbital along the axis of Vzz holds 1.34 electrons, and the two across it 1.32 each on average. These counts move charge from anions to cations, so they compare only between sites with like neighbours, and to about 0.03 electron. In our tests an imbalance of under 0.2 electron followed the gradient poorly.", "At Y1, Y2, Y3, P, S1 and S2, a coarser mesh of k-points may change the gradient by up to a quarter, or by 0.04 × 10²¹ V/m² where it is small."]}, "run_times": {"this_property": ["r²SCAN single point with electric field gradients, 2 runs (12 atoms): 12 s (288 k-points) and 22 s (756 k-points) on 16 vCPUs (AMD EPYC).", "r²SCAN single point (12 atoms, 288 k-points): 14 s on 16 vCPUs (AMD EPYC).", "Together these used 13 vCPU-minutes."]}}